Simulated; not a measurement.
{"formula": "Sc4IrPt3", "space_group": "Pmmm", "property": "optical response and colour of a metal", "method": {"name": "r²SCAN", "program": "dft", "known_error": "In our tests on 21 metals, its reflectance near 633 nm missed the measured one by 4 percentage points in the median, but by 19 to 28 in copper, TiN and AuAl₂, and in an earlier test by 38 in VN."}, "notes": ["The spectrum is that of independent particles, without local fields or spin–orbit coupling. The free electrons' damping isn't calculated, but taken as 0.1 eV. The transitions between bands are smeared by 0.1 eV, and their lifetimes, which would smooth peaks and dips, are left out.", "A reflectance is a flat surface's at normal incidence, and the colour is that of its mirror reflection in daylight. They and ε are means over polarisations. The film is free-standing and has that mean ε, and the sunlight is AM1.5G. The sphere is far smaller than the wavelength, and a value for a range is a mean over photon energy. The dip is the lowest clear local minimum from 390 to 750 nm, and its place is only rough.", "The lowest plasmon is taken as the first energy at which ε₁ rises through zero with an ε₂ under 2, or under 5 if that zero is sharp. The strongest peak of energy loss can lie far higher."], "structure": {"cell": {"a": 3.198, "b": 4.669, "c": 9.34}, "sites": [["Sc", "1a", 0, 0, 0], ["Sc", "1c", 0, 0, 0.5], ["Sc", "2r", 0, 0.5, 0.2459], ["Ir", "1f", 0.5, 0.5, 0], ["Pt", "1h", 0.5, 0.5, 0.5], ["Pt", "2s", 0.5, 0, 0.2478]], "relaxed_in": "r²SCAN", "starting_structure": "a calculated one from the Alexandria database"}, "values": {"unscreened_plasma_energy_of_free_electrons_eV": 6.59, "least_unscreened_plasma_energy_over_polarisations_eV": 5.96, "polarisation_of_plasmon_and_onset": "along b", "lowest_plasmon_eV": 2.61, "interband_onset_eV": null, "width_of_clear_window_above_plasmon_eV": 0.0, "reflectance_percent": {"450 nm": 22, "550 nm": 55, "633 nm": 64, "650 nm": 65}, "permittivity_at_633_nm": {"ε1": -7.8, "ε2": 8.5}, "dip_in_reflectance": {"wavelength_nm": 420, "reflectance_percent": 20}, "interband_ε2": {"0.5 eV": 35, "0.75 eV": 30, "1 eV": 18, "1.25 eV": 10, "1.5 eV": 9.9, "2 eV": 7.5, "3 eV": 3.9, "5 eV": 18}, "plasmonic_quality_−ε1/ε2_at_633_nm": 0.92, "colour_CIELAB": {"L*": 78, "a*": -1, "b*": 37, "C*": 37}, "sunlight_absorbed_by_an_opaque_piece_percent": 35, "daylight_through_a_10_nm_film_percent": 52, "width_of_hyperbolic_range_eV": 0.0, "absorption_of_a_small_sphere_in_water_um2_per_um3": {"400 to 700 nm": 30, "700 to 1350 nm": 5.1}, "mean_interband_ε2_from_800_to_2500_nm": 19}, "ground_state": {"method": "r²SCAN", "program": "dft", "energy_above_hull_meV_per_atom": 21, "magnetic_order": "none"}, "notes_on_the_results": {"notes": ["The free electrons' plasma energy is 6.59 eV (6.0 along a, 7.0 along b and 6.8 along c). The plasmon is given for light polarised along b, where the crystal conducts best. With the transitions between bands, the lowest plasmon lies at 2.61 eV, where that polarisation's ε₁ rises through zero and ε₂, with the free electrons' part, is 3.4. With such a loss a zero counts only if its width is under a fifth of its energy, and this one's width is 0.49 eV. By axis, the lowest plasmons are: none under 8 eV (a zero at 2.60 eV is too damped) along a, 2.61 eV along b and 2.61 eV along c.", "Up to 8 eV, the mean ε₂ of the transitions between bands has a local peak of 18 at 4.9 eV. For light polarised along b, the ε₂ of the transitions between bands is already over 1 at 0.3 eV, the lowest energy that is looked at, so no onset is given. It is over 1 at the plasmon, so no clear window, in which it would stay under 1, opens there.", "At 633 nm, depending on the polarisation, it reflects 62% along a, 66% along b and 66% along c, a contrast of 4 points.", "Between 0.5 and 5 eV, a small sphere of it in water absorbs with its most prominent peak at 2.43 eV, where its cross-section for each volume is 52 μm² per μm³ and ε is −2.4 + 4.0i for the polarisation that absorbs most. The sphere's plasmon needs ε₁ near −3.5 and a small ε₂.", "From 4.92 eV to 5.03 eV, ε₁ is negative for one polarisation and positive for another. But to count as hyperbolic it has to be larger in size than ε₂ in both, and no such range is 0.05 eV wide. Within that stretch it comes nearest at 4.96 eV, where ε is −0.86 + 17i along a, 1.0 + 18i along b and 1.0 + 18i along c."]}, "run_times": {"this_property": ["r²SCAN single point with independent-particle optics (8 atoms, 420 k-points, 210-point k-mesh for the optics, 142 bands, k·p interpolation between the k-points): 2.2 min on 4 vCPUs (AMD EPYC)."]}}